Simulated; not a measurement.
{"subject": "Segregation of P in place of Si to the coincidence interface of tetragonal MoSi2(110) with β-Si3N4(0001)", "series": ["Guests in place of Si at the coincidence interface of tetragonal MoSi2(110) with β-Si3N4(0001), in which the guest changes", "P in place of Si at the interfaces of MoSi2 (C11b), in which the other material or the faces that meet changes"], "method": "Plane-wave PAW r²SCAN, at a cutoff of 510 eV, with no spin–orbit coupling, zero-point energy or entropy. The periodic cell has 110 sites and one guest for every 0.53 nm² of the interface, 7.8 Å from its images. Its size is fixed, and its second interface, whose atoms are held, is 13.6 Å away across the MoSi2. The learned potential PET-MAD proposed forms at the interface from 61 starts. r²SCAN relaxed 7 of those forms, mostly the likeliest to be lowest. The perfect crystal, in a cell of 81 sites, was searched likewise. Throughout, the perfect crystal included, the guest replaces one Si atom. It may prefer another sort of site, which isn't compared here. A guest beside a vacancy wasn't tried, and a large one may lie lower there. Nor was it tried on the sites of the Si3N4 or inside that, where it may lie lower. Relaxations ran to 0.015 eV/Å, looser than the program's default, on 6 k-points with a Gaussian smearing of 0.25 eV. Each energy is a single point on 42 k-points, at a smearing of 0.15 eV, with a search for lower electronic states, extrapolated to no smearing. In those the program solves a few k-points and interpolates to the rest, which isn't its default, and the search's trials take a coarser mesh. The other cells' meshes are about as dense. The other methods are such single points on r²SCAN's lowest structures, scaled to their own volume of MoSi2: PBEsol (480 eV, lengths × 0.9978) and RPBE (480 eV, lengths × 1.0101). Neighbours are an element's atoms up to 1.25 times as far as its nearest. A segregation energy is a form's energy less that of the guest's lowest form in the perfect crystal, so a negative one means that the interface binds it. The perfect crystal's lowest form was also relaxed in r²SCAN in a cell of 432 sites. That changes its lowest energy by -0.05 eV in r²SCAN, -0.05 eV in PBEsol and -0.05 eV in RPBE, and the segregation energies count from there. Whether the guest would dissolve or precipitate isn't tested.", "known_errors": "In our tests on 6 cases at interfaces, twice the area moved the lowest segregation energy by 0.04 eV on average (8% of the mean size, and at most 0.11 eV), and the change in the work of separation by 0.07 eV on average (8% of the mean size, and at most 0.18 eV). Harder searches on other potentials found a form over 0.05 eV lower, in the bulk or at the interface, in none of 20 random cases, and on the faces in 4 of 20. None of those tests had a compound wire or SiO2. In MoSi2 and WSi2 a defect's energy can converge slowly with the cell's size. So a weak binding's sign may differ at a lower coverage. ", "lab_check": "Too few measurements could be compared to pass or fail our segregation energies at interfaces. Against the only one, a loosely measured enthalpy at Al's interface with Al₂O₃, r²SCAN bound the guest too weakly, by 57% of the measured size.", "clean_interface": {"method": "r²SCAN", "surface_cells_of_wire_and_partner": [3, 1], "angle_between_their_shortest_lattice_vectors_deg": 29.9, "wire_strain_percent": 0, "partner_principal_strains_percent": [3.1, 2.8], "wire_thickness_A": 13.6, "partner_thickness_A": 12.1, "wire_atoms_in_a_full_layer": 9, "wire_atoms_added_at_the_interface": 0, "wires_outer_layers": [{"atoms": 9, "spacing_from_the_partners_first_layer_A": 2.05}], "pairs_across_the_interface": {"Mo-N": {"shortest_A": 2.8}, "Mo-Si": {"shortest_A": 2.46, "within_3.18_A": {"pairs_per_nm2": 5.6, "mean_A": 2.51}}, "Si-N": {"shortest_A": 1.77, "within_2.18_A": {"pairs_per_nm2": 7.5, "mean_A": 1.89}}, "Si-Si": {"shortest_A": 2.51, "within_2.66_A": {"pairs_per_nm2": 7.5, "mean_A": 2.57}}}, "work_of_separation_J_m2": 2.25, "work_of_adhesion_against_a_perfect_face_J_m2": 2.25, "work_of_parting_one_layer_within_the_wire_J_m2": 3.57, "found_by": "learned potentials' searches over translations and the number of the wire's formula units, with the lowest forms relaxed in r²SCAN. The orientation and termination were chosen, and the interface was kept sharp."}, "in_the_perfect_crystal": [{"form": "in place of Si", "r²SCAN": {"site_without_the_guest": {"neighbours": "9 Si at a mean 2.88 Å and 5 Mo at a mean 2.60 Å", "Voronoi_volume_A3": 13.4}, "guest_to_neighbours_A": {"Mo": [2.56, 2.56, 2.56, 2.56, 2.63], "Si": [2.59, 2.67, 2.67, 2.67, 2.67, 3.22, 3.22, 3.22, 3.22]}, "guest_Voronoi_volume_A3": 13.4, "largest_move_of_the_host_A": 0.05, "guest_Bader_charge_e": -0.76}}], "at_the_interface": [{"form": "in place of Si, 3.4 Å from the plane", "such_places_per_nm2": 1.88, "r²SCAN": {"site_without_the_guest": {"neighbours": "5 Mo at a mean 2.58 Å and 9 Si at a mean 2.88 Å", "Voronoi_volume_A3": 13.4}, "guest_to_neighbours_A": {"Mo": [2.43, 2.54, 2.57, 2.58, 2.59], "Si": [2.63, 2.64, 2.66, 2.69, 2.81, 3.17, 3.19, 3.19, 3.22]}, "guest_Voronoi_volume_A3": 13.3, "largest_move_of_the_host_A": 0.05, "guest_Bader_charge_e": -0.77, "segregation_energy_eV": -0.77}}, {"form": "in place of Si, 1.2 Å from the plane (the roomiest site)", "such_places_per_nm2": 1.88, "r²SCAN": {"site_without_the_guest": {"neighbours": "5 Si at a mean 2.67 Å, 4 Mo at a mean 2.60 Å and 4 N at a mean 3.47 Å", "Voronoi_volume_A3": 15.3}, "guest_to_neighbours_A": {"Mo": [2.47, 2.54, 2.56, 2.63], "Si": [2.52, 2.53, 2.63, 2.76, 3.09], "N": [3.26, 3.32, 3.55, 3.76]}, "guest_Voronoi_volume_A3": 15.2, "largest_move_of_the_host_A": 0.08, "guest_Bader_charge_e": -0.83, "segregation_energy_eV": -0.7}}, {"form": "in place of Si, 1.2 Å from the plane", "such_places_per_nm2": 1.88, "r²SCAN": {"site_without_the_guest": {"neighbours": "5 Si at a mean 2.66 Å, 4 Mo at a mean 2.60 Å and 3 N at a mean 3.39 Å", "Voronoi_volume_A3": 15.1}, "guest_to_neighbours_A": {"Mo": [2.51, 2.53, 2.54, 2.54], "Si": [2.52, 2.61, 2.83, 2.84, 3.07, 3.13], "N": [3.19, 3.32, 3.55]}, "guest_Voronoi_volume_A3": 15.8, "largest_move_of_the_host_A": 0.56, "guest_Bader_charge_e": -0.71, "segregation_energy_eV": -0.67}}, {"form": "in place of Si, 3.3 Å from the plane", "such_places_per_nm2": 1.88, "r²SCAN": {"site_without_the_guest": {"neighbours": "5 Mo at a mean 2.60 Å and 6 Si at a mean 2.72 Å", "Voronoi_volume_A3": 13.5}, "guest_to_neighbours_A": {"Mo": [2.4, 2.56, 2.58, 2.59, 2.59], "Si": [2.65, 2.65, 2.65, 2.66, 2.79, 3.22, 3.23]}, "guest_Voronoi_volume_A3": 13.5, "largest_move_of_the_host_A": 0.4, "guest_Bader_charge_e": -0.78, "segregation_energy_eV": -0.59}}, {"form": "in place of Si, 3.3 Å from the plane", "such_places_per_nm2": 1.88, "r²SCAN": {"site_without_the_guest": {"neighbours": "5 Mo at a mean 2.61 Å and 9 Si at a mean 2.88 Å", "Voronoi_volume_A3": 13.7}, "guest_to_neighbours_A": {"Mo": [2.46, 2.55, 2.56, 2.58, 2.6], "Si": [2.63, 2.64, 2.65, 2.65, 3.02, 3.12, 3.17, 3.19, 3.21]}, "guest_Voronoi_volume_A3": 13.6, "largest_move_of_the_host_A": 0.45, "guest_Bader_charge_e": -0.76, "segregation_energy_eV": -0.57}}, {"form": "in place of Si, 3.3 Å from the plane", "such_places_per_nm2": 1.88, "r²SCAN": {"site_without_the_guest": {"neighbours": "5 Mo at a mean 2.61 Å and 6 Si at a mean 2.77 Å", "Voronoi_volume_A3": 14.0}, "guest_to_neighbours_A": {"Mo": [2.42, 2.56, 2.58, 2.58, 2.61], "Si": [2.61, 2.63, 2.66, 2.67, 3.17, 3.17, 3.22, 3.22]}, "guest_Voronoi_volume_A3": 13.8, "largest_move_of_the_host_A": 0.4, "guest_Bader_charge_e": -0.76, "segregation_energy_eV": -0.51}}, {"form": "in place of Si, 0.4 Å from the plane (the tightest site)", "such_places_per_nm2": 1.88, "r²SCAN": {"site_without_the_guest": {"neighbours": "1 N at a mean 1.91 Å, 5 Si at a mean 2.63 Å and 4 Mo at a mean 2.68 Å", "Voronoi_volume_A3": 12.8}, "guest_off_that_site_A": 0.76, "guest_to_neighbours_A": {"N": [1.7]}, "guest_Voronoi_volume_A3": 14.7, "largest_move_of_the_host_A": 0.48, "guest_Bader_charge_e": 0.18, "segregation_energy_eV": 0.1}}], "lowest_form": {"segregation_energy_eV": {"r²SCAN": -0.77, "PBEsol": -0.68, "RPBE": -0.68}, "agreement": "The methods agree on the sign. In r²SCAN, PBEsol and RPBE the interface binds the guest. They span 0.09 eV, or 12% of the largest."}, "cohesion": {"method": "The cell is parted between its two materials by 13 Å of vacuum, with a dipole correction, and relaxed. The change in the work of separation is the guest's energy on the faces less that in its lowest form at the interface (Rice and Wang's measure), so a positive one strengthens it and a negative one embrittles it. This is ideal brittle parting, with no plasticity, and it matters only as far as the guest gathers there. r²SCAN relaxed 2 of the potential's forms on the faces. The two materials stay joined at the cell's second interface.", "lab_check": "This sort missed its lab check, of the sign of a guest's effect on adhesion. With the guest in the lowest form that counted on either face, r²SCAN (in some cases r²SCAN+rVV10) had the right sign in 12 of 13 cases where it lowers a measured adhesion, and in 6 of 11 where it raises one (3 of 11 before we found values on oxides' faces unsound, and stopped counting them). With the guest kept on the wire's face those were 9 of 13 and 9 of 11. Most of the measurements are loose, and a bare face can be far more reactive than a real one.", "doubts": ["Some of these results are doubtful; see the notes after them."], "with_the_guest_on_the_face_of_the_wire": {"form": "in place of Si, in the outermost plane of the face of MoSi2", "r²SCAN": {"site_without_the_guest": {"neighbours": "4 Si at a mean 2.61 Å and 4 Mo at a mean 2.61 Å"}, "guest_to_neighbours_A": {"Mo": [2.5, 2.5, 2.55, 2.63], "Si": [2.57, 2.65, 2.74, 2.76, 3.19, 3.19]}, "largest_move_of_the_host_A": 0.1, "guest_Bader_charge_e": -0.73, "change_in_work_function_eV": 0.05, "segregation_energy_eV": -0.44}, "change_in_work_of_separation_eV_per_guest": {"r²SCAN": 0.33, "PBEsol": 0.29, "RPBE": 0.22}, "at_this_coverage": {"r²SCAN": {"J_m2": 0.1, "percent_of_the_clean_work": 4.4}}, "agreement": "The methods agree on the sign. In r²SCAN, PBEsol and RPBE it raises the work of this parting, which may not be the easiest. They span 0.11 eV, or 33% of the largest."}, "with_the_guest_on_the_face_of_the_other_material": "No form there counted, so there's no value, though that parting may be the easier one.", "notes_on_the_results": {"doubts": ["So its faces are metastable, and the value of a guest that disturbs them is unsure by up to about 0.3 eV."]}}, "structure": {"about": "The lowest form at the interface, relaxed in r²SCAN, in Å, from the guest outwards. The interface is normal to z.", "cell": [[6.765, 3.918, 0.0], [-6.787, 3.918, 0.0], [-1.081, -1.004, 25.682]], "atoms": "P 0.00 0.00 0.00; Mo -1.10 -0.64 2.07; Mo -1.09 -0.64 -2.21; Mo 0.04 -2.57 -0.01; Mo -2.22 1.31 -0.01; Mo 2.25 1.29 0.03; Si 1.16 0.67 -2.26; Si -2.28 -1.33 0.00; Si 0.00 2.66 0.08; Si 2.34 -1.32 0.05; Si 1.14 0.48 2.53; Si -1.13 1.98 -2.20; Si 1.20 -2.00 2.17; Si 1.16 -1.97 -2.22; Si -1.10 1.84 2.39; Si -3.35 0.66 -2.21; Mo 1.14 3.26 -2.22; Mo 3.41 -0.64 -2.23; Mo 3.43 -0.61 2.33; Si -1.31 -2.95 2.79; Si -3.42 -1.81 2.17; Si 0.01 0.00 -4.49; Si 3.39 1.95 -2.21; Si -4.51 0.00 0.07; Si 4.53 -0.01 0.13; Si -3.49 0.65 2.84; Si -1.47 0.03 4.42; N 1.72 0.43 4.32; N -0.81 1.74 4.44; Si 1.01 2.08 4.44; Mo -2.24 1.31 -4.45; Mo 0.03 -2.60 -4.47; Mo 2.27 1.31 -4.47; Si -2.23 -1.30 -4.51; Si 0.02 2.63 -4.50; Si 2.29 -1.29 -4.52; N -3.18 0.37 4.56; N -0.82 -3.37 4.43; N -1.02 -0.80 5.88; Si 5.67 0.66 -2.23; Mo -5.69 -0.66 2.23; Si 2.12 -0.53 5.75; N 1.44 -2.16 5.70; Si -0.29 -2.39 5.81; Si -4.50 0.01 -4.47; Si 4.53 0.00 -4.50; Si 4.83 -0.83 4.48; Mo -1.11 -0.66 -6.69; Si 1.15 0.65 -6.77; N 3.87 -0.73 5.90; Si -1.11 1.96 -6.72; Si 1.14 -1.95 -6.86; Si -4.27 0.36 5.86; N 1.66 0.32 7.24; Si -1.54 0.11 7.29; N -0.83 1.74 7.26; Mo 1.13 3.29 -6.68; Mo 3.41 -0.65 -6.71; Si -3.39 0.66 -6.73; Si 0.93 1.94 7.30; Si 3.38 1.96 -6.78; N -0.81 -3.23 7.27; N -5.30 -1.07 5.91; N -3.30 0.31 7.31; N -1.06 -0.75 8.73; Si 4.90 -0.75 7.31; Si 5.67 0.67 -6.78; Si 2.15 -0.55 8.69; Si -0.32 -2.37 8.71; N 1.44 -2.18 8.69; Mo -2.25 1.32 -8.84; Si 0.08 2.61 -8.88; Si -2.24 -1.24 -8.91; Mo 2.30 1.30 -8.93; Mo 0.01 -2.55 -9.05; Si -0.18 0.14 -9.56; Si 2.37 -1.30 -9.19; N 3.91 -0.72 8.74; Si -4.30 0.31 8.73; N 1.67 0.31 10.14; Si -1.54 0.12 10.17; N -5.33 -1.14 8.73; N -0.83 1.74 10.19; Si 0.93 1.93 10.17; Si 4.73 -0.08 -9.36; Si -4.50 -0.13 -9.58; N -0.84 -3.22 10.14; N -3.31 0.30 10.16; N 0.13 0.15 -11.30; Si 4.90 -0.75 10.19; Si 0.78 -1.47 -11.29; N 2.54 -1.16 -11.20; Si 3.14 0.58 -11.21; N -1.04 -0.75 11.59; Si -3.07 1.35 -11.21; Si 2.15 -0.55 11.59; Si -0.33 -2.37 11.58; N 1.44 -2.18 11.63; N -4.22 0.02 -11.33; N 4.92 0.35 -11.15; N 3.91 -0.74 11.63; Si -4.29 0.31 11.60; Si -0.42 1.12 -12.62; N 0.25 2.75 -12.50; N -5.33 -1.12 11.59; N 0.24 -2.29 -12.71; N -2.16 1.33 -12.69; N 2.71 1.37 -12.70; Si 1.99 2.99 -12.63; Si 5.96 0.22 -12.57"}, "run_times": ["relaxations with the learned potential PET-MAD, which propose the guest's sites, 3 runs (81 to 110 atoms): 43 to 186 s each on 16 vCPUs (Intel Xeon).", "r²SCAN relaxation, 18 runs (81 to 110 atoms): 46 to 694 s each on 8 vCPUs (AMD EPYC, AMD EPYC 9755, Intel Xeon).", "r²SCAN single point, with a search for lower electronic states, in the DFT code, 15 runs (81 to 110 atoms): 222 to 2,984 s each on 8 vCPUs (AMD EPYC, Intel Xeon).", "PBEsol stresses of the perfect crystal, for its lattice, in the DFT code (3 atoms): 20 s on 16 vCPUs (AMD EPYC).", "PBEsol single point, with a search for lower electronic states, in the DFT code, 9 runs (81 to 110 atoms): 78 to 979 s each on 8 vCPUs (AMD EPYC, AMD EPYC 9755, Intel Xeon).", "RPBE stresses of the perfect crystal, for its lattice, in the DFT code (3 atoms): 19 s on 16 vCPUs (AMD EPYC).", "RPBE single point, with a search for lower electronic states, in the DFT code, 9 runs (81 to 110 atoms): 88 to 1,052 s each on 8 vCPUs (AMD EPYC, Intel Xeon).", "rev-vdW-DF2 stresses of the perfect crystal, for its lattice, in the DFT code (3 atoms): 36 s on 16 vCPUs (Intel Xeon).", "rev-vdW-DF2 single point, with a search for lower electronic states, in the DFT code, 2 runs (81 atoms): 104 to 112 s each on 8 vCPUs (AMD EPYC).", "r²SCAN relaxation (432 atoms): 14 s on one H100.", "r²SCAN single point, with a search for lower electronic states, in the DFT code, 2 runs (432 atoms): 49 to 69 s each on one H100.", "PBEsol single point, with a search for lower electronic states, in the DFT code, 2 runs (432 atoms): 20 to 35 s each on one H100.", "RPBE single point, with a search for lower electronic states, in the DFT code, 2 runs (432 atoms): 21 to 32 s each on one H100.", "rev-vdW-DF2 single point, with a search for lower electronic states, in the DFT code, 2 runs (432 atoms): 22 to 34 s each on one H100."]}